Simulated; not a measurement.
{"material": "amorphous Ti₀.₇Ta₀.₃O₂.₁₅ on GaN", "family": "amorphous insulators on GaN and silicon carbide", "design": {"channel": "GaN", "host": "Ti", "guest": "Ta", "share": 0.3, "nitrogen": 0}, "what": "one cell of amorphous Ti₀.₇Ta₀.₃O₂.₁₅", "formula": "Ta10Ti23O71", "method": "Quenched from the melt with the learned potential PET-MAD, which also gave the vibrations, and relaxed with its cell in r²SCAN (our DFT code). The gap with vibrations is from one snapshot, so its difference from the gap at rest is noisy. A gap is at Γ. It passes over one filled level for every 20 anions, and up to as many empty ones that are spread over fewer than ten atoms. Our DFT code is version 0.2.0, and VASP is version 6.6.1, in our patched build r10. PET-MAD gives forces in two ways, as the gradient of its energy and by a quicker direct prediction, which needn't agree with it. This cell was quenched with the gradient, and the glasses in the method's own check against measurements with the direct forces. The optical permittivity is from r²SCAN in VASP.", "check_against_measurements": {"summary": "Barriers for holes were compared with 18 photoemission values from three groups, mostly of simple oxides on GaN. A change of insulator within one group's values was 0.63 eV off, against 1.03 eV for predicting no change, but among the metal oxides alone it was hardly better than predicting no change. Barriers for electrons failed the same check (1.6 eV off, no better than no change), and oxynitrides, the interface's own dipole and the other properties are unchecked.", "properties": {"barrier for holes": {"bar": "missed, with an error in a change of 0.63 eV, where 0.5 was allowed and predicting no change gives 1.03", "least_change_taken_as_resolved": "0.65 eV"}}, "failed": {"barrier for electrons": "an error in a change of 1.63 eV, against a bar of 0.50 and 1.60 for predicting no change"}}, "known_limit": "Against 12 measured cases on GaN and SiC, ten of this method's conduction edges were within about 0.8 eV, as often high as low. MgO's was about 3 eV too low, and that of an oxide of Al and Ti 1.5 eV too high. So a change in the barrier for electrons between insulators was no better than predicting none.", "caveats": ["By our own rule, a cell is partly crystallised if its cations' strongest Bragg peak is over half a perfect crystal's. Glassy ones have 0.15 to 0.4 of it, and some lie between.", "The hybrid's gaps of these glasses can miss those of real films by about 2 eV either way. Silica's is 9.9 eV against a measured 8.9 (Afanas'ev and Stesmans, 2000), and MgO's barriers on GaN are 2.3 eV for holes and 0.1 for electrons, against a measured 1.2 and 2.8 (Supardan and colleagues, 2019)."], "quench_ps": 13.8, "partly_crystallised": false, "density_g_cm3": 4.413, "optical_permittivity_zz": 4.281, "gap_ev": {"r2scan": 3.482, "hse06": 4.665, "dielectric_dependent_pbe0": 5.272, "dielectric_dependent_pbe0_with_vibrations": 5.016}, "cations": {"Ta": {"anions_around": 5.6, "median_bond_angstrom": 1.96}, "Ti": {"anions_around": 4.87, "median_bond_angstrom": 1.857}}, "largest_force_left_ev_angstrom": 0.04, "structure_from_learned_potential": {"lattice_angstrom": [[11.571, 0.0, 0.0], [0.0, 11.571, 0.0], [0.0, 0.0, 11.571]], "sites_fractional": [["O", 0.8123, 0.7286, 0.9008], ["Ta", 0.5368, 0.4837, 0.698], ["Ti", 0.6343, 0.5755, 0.1638], ["O", 0.1014, 0.1397, 0.4789], ["Ta", 0.1329, 0.7852, 0.5277], ["O", 0.1523, 0.478, 0.9164], ["O", 0.9095, 0.5172, 0.3938], ["Ta", 0.8238, 0.6062, 0.7835], ["O", 0.7687, 0.7216, 0.6739], ["O", 0.1727, 0.6414, 0.4493], ["Ti", 0.4206, 0.4177, 0.028], ["O", 0.6211, 0.7016, 0.0523], ["O", 0.3781, 0.4303, 0.6744], ["O", 0.6608, 0.7735, 0.4914], ["O", 0.4497, 0.857, 0.6627], ["Ti", 0.3254, 0.9313, 0.9693], ["O", 0.4575, 0.2905, 0.1031], ["O", 0.2879, 0.2064, 0.7098], ["Ti", 0.3831, 0.9494, 0.5525], ["O", 0.9993, 0.4586, 0.086], ["O", 0.1416, 0.0907, 0.259], ["Ti", 0.3508, 0.7253, 0.7469], ["O", 0.8429, 0.2567, 0.5872], ["O", 0.6431, 0.4447, 0.0763], ["O", 0.865, 0.5104, 0.6428], ["O", 0.9869, 0.6995, 0.2129], ["O", 0.7024, 0.9833, 0.9947], ["O", 0.4351, 0.097, 0.5689], ["O", 0.1701, 0.3175, 0.2953], ["O", 0.3628, 0.1592, 0.3096], ["Ti", 0.9034, 0.8362, 0.2359], ["Ti", 0.6086, 0.8069, 0.6906], ["Ti", 0.9919, 0.1619, 0.8353], ["O", 0.4735, 0.3201, 0.4573], ["O", 0.4524, 0.5677, 0.0947], ["O", 0.6548, 0.953, 0.3161], ["O", 0.6119, 0.8229, 0.8419], ["Ti", 0.7897, 0.1169, 0.9658], ["O", 0.1422, 0.1242, 0.8826], ["Ti", 0.5982, 0.4029, 0.4091], ["O", 0.9804, 0.7844, 0.5843], ["O", 0.5494, 0.3036, 0.6823], ["O", 0.3238, 0.5957, 0.8306], ["O", 0.8634, 0.3621, 0.223], ["O", 0.6852, 0.506, 0.7783], ["Ti", 0.145, 0.382, 0.1534], ["Ta", 0.4204, 0.2583, 0.5973], ["O", 0.0968, 0.52, 0.2576], ["O", 0.9479, 0.1154, 0.0077], ["Ti", 0.9189, 0.5158, 0.2365], ["Ta", 0.1389, 0.6738, 0.2921], ["O", 0.2674, 0.2793, 0.5074], ["Ti", 0.2843, 0.1837, 0.8641], ["Ti", 0.7032, 0.807, 0.9763], ["O", 0.1515, 0.4009, 0.7014], ["Ti", 0.2136, 0.1908, 0.363], ["O", 0.3225, 0.3371, 0.9025], ["O", 0.5199, 0.4327, 0.8864], ["Ti", 0.1454, 0.2768, 0.6076], ["O", 0.2342, 0.7199, 0.647], ["O", 0.8918, 0.9931, 0.5567], ["O", 0.0354, 0.1692, 0.6804], ["O", 0.9794, 0.9578, 0.1784], ["O", 0.5782, 0.5047, 0.2976], ["Ti", 0.7815, 0.2483, 0.2815], ["Ta", 0.0838, 0.0741, 0.1112], ["O", 0.0981, 0.8219, 0.3673], ["O", 0.9818, 0.5897, 0.8171], ["Ta", 0.9944, 0.4605, 0.9237], ["O", 0.7667, 0.1306, 0.1583], ["O", 0.8484, 0.0958, 0.822], ["Ti", 0.6812, 0.9999, 0.165], ["Ta", 0.8807, 0.4111, 0.5207], ["O", 0.379, 0.0707, 0.9141], ["Ta", 0.9416, 0.142, 0.5244], ["Ti", 0.4868, 0.1894, 0.2215], ["Ti", 0.6778, 0.4079, 0.9292], ["O", 0.2762, 0.7035, 0.213], ["O", 0.8225, 0.494, 0.9265], ["O", 0.5048, 0.6495, 0.7021], ["O", 0.7854, 0.5916, 0.1975], ["Ti", 0.5789, 0.8308, 0.3726], ["O", 0.2272, 0.9217, 0.5444], ["O", 0.9699, 0.3139, 0.8622], ["Ti", 0.4229, 0.712, 0.1468], ["O", 0.6147, 0.257, 0.2922], ["O", 0.5989, 0.4891, 0.5499], ["O", 0.2787, 0.4339, 0.1042], ["O", 0.877, 0.1631, 0.3744], ["Ta", 0.819, 0.8415, 0.5483], ["O", 0.699, 0.9232, 0.6371], ["O", 0.4424, 0.8875, 0.4241], ["O", 0.4147, 0.8427, 0.062], ["O", 0.8514, 0.8355, 0.3873], ["O", 0.5348, 0.0583, 0.1525], ["O", 0.7524, 0.359, 0.4192], ["O", 0.1248, 0.2374, 0.0874], ["Ti", 0.2628, 0.4536, 0.8008], ["O", 0.5346, 0.7257, 0.2584], ["O", 0.7168, 0.2572, 0.9421], ["O", 0.7727, 0.8502, 0.1453], ["O", 0.1936, 0.9717, 0.0495], ["O", 0.0288, 0.3458, 0.5156], ["O", 0.3034, 0.8384, 0.8491]]}, "structure_after_r2scan": {"lattice_angstrom": [[11.832, -0.278, 0.135], [-0.278, 11.109, 0.07], [0.135, 0.07, 11.593]], "sites_fractional": [["O", 0.8262, 0.7545, 0.8883], ["Ta", 0.5462, 0.4759, 0.7067], ["Ti", 0.651, 0.5929, 0.1664], ["O", 0.0933, 0.1395, 0.4647], ["Ta", 0.1284, 0.7754, 0.5451], ["O", 0.1485, 0.4591, 0.8997], ["O", 0.9073, 0.5325, 0.3938], ["Ta", 0.8337, 0.6177, 0.7848], ["O", 0.7604, 0.7247, 0.6716], ["O", 0.1427, 0.6209, 0.4704], ["Ti", 0.4097, 0.4197, 0.0261], ["O", 0.6399, 0.6901, 0.0317], ["O", 0.3848, 0.4321, 0.6714], ["O", 0.6826, 0.7436, 0.4575], ["O", 0.4462, 0.857, 0.6798], ["Ti", 0.3095, 0.9155, 0.9726], ["O", 0.4453, 0.2967, 0.114], ["O", 0.2794, 0.2024, 0.7056], ["Ti", 0.3862, 0.9382, 0.5585], ["O", 0.0065, 0.4842, 0.0827], ["O", 0.1489, 0.0845, 0.2391], ["Ti", 0.348, 0.7191, 0.7498], ["O", 0.8408, 0.2583, 0.5889], ["O", 0.6626, 0.4531, 0.0917], ["O", 0.8728, 0.5191, 0.6458], ["O", 0.0081, 0.7034, 0.2208], ["O", 0.6897, 0.9946, 0.9939], ["O", 0.4377, 0.0938, 0.5683], ["O", 0.2009, 0.3145, 0.2808], ["O", 0.3668, 0.1411, 0.3208], ["Ti", 0.8895, 0.8164, 0.2249], ["Ti", 0.6031, 0.8007, 0.6955], ["Ti", 0.9851, 0.1621, 0.8313], ["O", 0.4742, 0.3288, 0.457], ["O", 0.462, 0.5638, 0.1033], ["O", 0.6621, 0.9603, 0.3231], ["O", 0.6206, 0.8359, 0.8395], ["Ti", 0.7856, 0.1254, 0.9624], ["O", 0.1315, 0.1289, 0.8935], ["Ti", 0.6063, 0.4111, 0.4144], ["O", 0.9741, 0.781, 0.5862], ["O", 0.5403, 0.2971, 0.6875], ["O", 0.3342, 0.5835, 0.8424], ["O", 0.8577, 0.377, 0.2182], ["O", 0.6888, 0.5173, 0.785], ["Ti", 0.1411, 0.3884, 0.1545], ["Ta", 0.414, 0.2582, 0.594], ["O", 0.089, 0.5058, 0.2708], ["O", 0.9389, 0.1058, 0.9995], ["Ti", 0.9238, 0.5307, 0.2357], ["Ta", 0.1404, 0.6664, 0.3126], ["O", 0.2692, 0.2715, 0.5014], ["Ti", 0.277, 0.174, 0.8594], ["Ti", 0.7125, 0.818, 0.9696], ["O", 0.1591, 0.4078, 0.6819], ["Ti", 0.216, 0.1779, 0.3524], ["O", 0.3236, 0.3293, 0.8988], ["O", 0.5252, 0.4341, 0.8964], ["Ti", 0.1438, 0.2782, 0.5951], ["O", 0.2355, 0.6986, 0.6535], ["O", 0.8819, 0.9918, 0.5527], ["O", 0.0332, 0.168, 0.6751], ["O", 0.9718, 0.9498, 0.1727], ["O", 0.5963, 0.5234, 0.3073], ["Ti", 0.7773, 0.2551, 0.2836], ["Ta", 0.0741, 0.0667, 0.0993], ["O", 0.1255, 0.8223, 0.3868], ["O", 0.9901, 0.6053, 0.8183], ["Ta", 0.9966, 0.4693, 0.9223], ["O", 0.7647, 0.1399, 0.1569], ["O", 0.8405, 0.0991, 0.8173], ["Ti", 0.6762, 0.0036, 0.1678], ["Ta", 0.8827, 0.4189, 0.5214], ["O", 0.3658, 0.0606, 0.915], ["Ta", 0.9376, 0.1471, 0.5184], ["Ti", 0.4846, 0.1915, 0.2298], ["Ti", 0.6791, 0.4216, 0.9399], ["O", 0.2858, 0.6823, 0.247], ["O", 0.8276, 0.5058, 0.925], ["O", 0.5069, 0.6481, 0.7054], ["O", 0.8034, 0.6328, 0.1994], ["Ti", 0.5867, 0.8258, 0.3747], ["O", 0.2327, 0.9161, 0.5654], ["O", 0.9573, 0.3163, 0.8616], ["Ti", 0.4187, 0.7034, 0.1611], ["O", 0.6144, 0.2635, 0.296], ["O", 0.6146, 0.4889, 0.5604], ["O", 0.2681, 0.4483, 0.0868], ["O", 0.8735, 0.1696, 0.3712], ["Ta", 0.8124, 0.832, 0.5368], ["O", 0.6787, 0.9107, 0.5978], ["O", 0.4496, 0.8615, 0.4394], ["O", 0.399, 0.8257, 0.063], ["O", 0.8681, 0.8332, 0.3761], ["O", 0.532, 0.0592, 0.1604], ["O", 0.7547, 0.3622, 0.4225], ["O", 0.0951, 0.2456, 0.0938], ["Ti", 0.2666, 0.4455, 0.792], ["O", 0.548, 0.7412, 0.2414], ["O", 0.7139, 0.2674, 0.942], ["O", 0.7631, 0.8584, 0.1366], ["O", 0.176, 0.9534, 0.0416], ["O", 0.0239, 0.3476, 0.5075], ["O", 0.285, 0.8237, 0.8514]]}, "run_times": ["r²SCAN and HSE06 on the channel's crystal in our DFT code (4 atoms): 11 s on 16 vCPUs (Intel Xeon).", "melt and quench of the insulator on the channel with PET-MAD, 10 runs (284 atoms): 554 to 1,378 s each on 16 vCPUs (AMD EPYC, Intel Xeon).", "r²SCAN relaxation of the stack in our DFT code, 10 runs (374 atoms): 378 to 1,864 s each on 16 vCPUs (Intel Xeon).", "melt, quench and vibrations of the glass with PET-MAD, on its energy's gradient, 6 runs (104 atoms): 3,385 to 3,578 s each on 4 vCPUs (AMD EPYC).", "r²SCAN relaxation of the glass in our DFT code, 6 runs (104 atoms): 181 to 881 s each on 16 vCPUs (AMD EPYC, Intel Xeon).", "levels of the glass in our DFT code, once with HSE06 and twice with dielectric-dependent PBE0, 6 runs (104 atoms): 277 to 481 s each on 16 vCPUs (AMD EPYC, Intel Xeon)."]}